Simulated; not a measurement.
{"formula": "BaSr2Al", "space_group": "P4mm", "property": "Bader charges", "method": {"name": "r²SCAN, with Bader's analysis of the density", "program": "our DFT code", "known_error": "In our tests on over 100 crystals, our DFT code's and VASP's mean charges of an element differed by 0.01 e in the median, and by about 0.3 e at most, in perchlorates, where our DFT code's match a calculation with all the electrons."}, "notes": ["Sites are numbered by element in the order of the structure's list, and are given only where an element's atoms differ by 0.05 e or more.", "A Bader charge is not an oxidation state: in a salt it's usually smaller, and in an alloy it also counts how the atoms share the space.", "Our own script averages the atoms' charges, and gives any maximum of the density on a bond between two like atoms of a non-metal or metalloid to those atoms."], "caution": "Some of these results are doubtful; see the notes after them.", "structure": {"cell": {"a": 4.08, "c": 10.988}, "sites": [["Ba", "1a", 0, 0, 0], ["Sr", "1a", 0, 0, 0.3619], ["Sr", "1b", 0.5, 0.5, 0.6685], ["Al", "1b", 0.5, 0.5, 0.195]], "relaxed_in": "r²SCAN", "starting_structure": "a calculated one from the Alexandria database"}, "values": {"mean_charges_e": null}, "ground_state": {"method": "r²SCAN", "program": "our DFT code", "energy_above_hull_meV_per_atom": 62, "magnetic_order": "antiferromagnetic"}, "notes_on_the_results": {"notes": ["A run for this analysis departs from the ground state's: a moment differs by 0.17 μB. So one of the two isn't converged, or they are in different states. For that reason its figures, which follow, don't count as the crystal's values.", "Bader charges, in e, as each element's mean: Ba +0.87, Sr +0.44 and Al −1.76.", "Where an element's atoms differ, their charges by site are: Sr1 +1.11 and Sr2 −0.22.", "The atoms' regions have mean volumes, in Å³, of: Ba 38.5, Sr 45.9 and Al 52.6.", "The remaining notes are on the crystal's structure and ground state.", "Only some starts reach its moments, and DFT often gives such a metal moments that the real one lacks, so this one's may not be real."]}, "run_times": {"this_property": ["Our DFT code, r²SCAN single point with Bader charges, 2 runs (8 atoms, 288 k-points, spin-polarised): 61 to 64 s each on 16 vCPUs."]}}